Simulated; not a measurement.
{"material": "amorphous SiO₂/largely crystalline HfO₂ with an oxide layer of 75% Pr and 25% Sc", "family": "dipole layers between amorphous silica and largely crystalline hafnia", "design": {"dopant": "Pr", "codopant": "Sc", "share": 25}, "added_cations_1e14_per_cm2": {"Pr": 5.44, "Sc": 1.81}, "method": "Learned potentials made this structure. NEP89 quenched the two films, and PET-MAD relaxed them, and then, with every mass set to 25 u, melted the middle of the stack at 5000 K, held it at 3200 K for 4.5 ps, cooled it to 1400 K in 9 ps and then to 100 K, and relaxed it. r²SCAN in our DFT code at 500 eV (PAW, Γ point, dipole correction) then relaxed it for up to 12 steps, towards 0.12 eV/Å. Atoms tagged 0 stayed where the potentials put them, and those tagged 2 moved as one body. The undoped stacks' and crystalline oxides' values were calculated beforehand in our DFT code, with the same PAW files. A threshold shift is the vacuum step of a blank, which is the same stack with a layer of HfO₂, less this stack's. The learned potential is poor for open 4f shells, so it melted La in place of Pr, and only the DFT relaxation tells the two apart. There Pr is trivalent, with its 4f electrons held in the core, so their levels are left out of the gap.", "check_against_measurements": "This method missed its check: for six elements, differences between mean shifts were 0.32 V off, where 0.25 was allowed and predicting no change gives 0.44. That supports a large change's direction, and not its size. The other quantities are unchecked. No measured shift was compared for Pr. Measured with Sc alone, in other stacks: −0.05 V for a whole film of its oxide, with fixed charge taken out (Adachi et al., ECS Transactions 11(4), 157, 2007).", "limits": "There is no silicon channel, gate metal or fixed charge, and the layer was put at the interface by hand. The potentials have no explicit long-range electrostatics. PET-MAD's energies favour large dipoles more than r²SCAN's do, so it probably exaggerates differences between layers. The slab's free faces can set its gap. The melt's height is fixed by an assumed volume for each oxide, which the added thickness mostly repeats.", "note": "This is one small glass. Its step scatters from glass to glass by 0.6 to 1.2 V, depending on the layer, so only the mean of many is a prediction. A state's shares are as our DFT code divides it among the atoms, and another division would give other shares.", "caution": "Some of these results are doubtful; see the notes after them.", "zero_of_the_shifts": "The blank only adds HfO₂ to HfO₂, which should shift nothing, yet its vacuum step lies 0.26 ± 0.05 V from that of the stack with no layer, for an unknown cause. So the zero of these shifts is unsure by about that much, and those from the blank were mostly more negative than the measured ones.", "threshold_shift_of_all_cells_V": {"mean": -0.651, "standard_error": 0.072, "cells": 128, "mean_from_the_stack_with_no_layer": -0.387}, "r2SCAN": {"vacuum_step_hafnia_less_silica_eV": -1.236, "slab_gap_eV": 4.282, "highest_filled_state_shares": {"O": 0.95, "Si": 0.0, "Hf": 0.04, "Pr": 0.0, "Sc": 0.0}, "lowest_empty_state_shares": {"O": 0.47, "Si": 0.0, "Hf": 0.41, "Pr": 0.1, "Sc": 0.01}, "threshold_shift_V": -0.441, "largest_force_left_eV_per_angstrom": 0.078, "dopants": {"Pr": {"effective_coordination_number": 5.69, "oxygen_bond_angstrom": 2.427, "share_of_its_oxygens_on_Si": 0.55, "share_of_its_oxygens_on_Hf": 0.45}, "Sc": {"effective_coordination_number": 4.48, "oxygen_bond_angstrom": 2.049, "share_of_its_oxygens_on_Si": 0.4, "share_of_its_oxygens_on_Hf": 0.6}}, "Si_O_Si_bridges": 41, "oxygens_on_one_Si": 14, "O_O_bonds": 0}, "structure_from_the_learned_potentials": {"cell_angstrom": [10.5, 10.5, 29.0], "elements": "O O O O Si O O Si Si Si O O Si O O O O Si Si O O O O O Si Si O Si O O O O O Si Si Si O Si Si Si Si O O O O O O Si O O O O O O O O O O Si Si Si O O Si O O Si O O O Si O O O Hf O O Hf O O O Hf O O Hf O Hf Hf O O O O Hf Hf Hf O O O Hf Hf O O O O O O O Hf Hf Hf Hf O O Hf Hf O O O O Hf O O Hf Hf O Hf O Hf O O O Hf O O O O O O Hf O O O O O Pr Pr O Pr O O O O O O O O Sc O Pr Sc Pr Pr O O", "tags": "01001011111001110110111010011010100000000111001001101010000100000110111021211212122221222112111221122222221111111222111112112112121212122222121111111111111111111111", "positions_angstrom": [[6.782, 2.084, 7.421], [0.697, 5.534, 10.767], [2.41, 1.189, 8.219], [6.141, 0.869, 5.182], [3.672, 8.582, 12.907], [6.708, 7.78, 6.45], [10.314, 4.598, 13.306], [10.459, 2.174, 10.706], [10.042, 5.013, 9.72], [0.869, 5.558, 12.391], [3.369, 0.808, 10.515], [4.824, 8.987, 5.302], [7.979, 6.825, 6.868], [6.25, 1.063, 13.51], [4.633, 5.924, 10.066], [3.9, 9.896, 13.801], [10.348, 5.186, 8.103], [2.288, 10.072, 10.604], [8.292, 7.427, 9.812], [9.706, 1.882, 7.824], [0.894, 0.173, 11.071], [6.102, 4.36, 14.567], [8.763, 5.926, 10.137], [5.014, 4.557, 7.618], [7.814, 1.153, 13.928], [10.426, 5.354, 6.488], [1.465, 5.712, 6.036], [2.84, 2.055, 9.555], [2.202, 9.224, 9.234], [2.702, 5.34, 8.314], [1.411, 2.565, 10.098], [10.083, 3.88, 5.931], [9.65, 3.529, 10.21], [9.359, 0.531, 8.658], [7.016, 2.098, 5.808], [4.957, 0.007, 5.91], [5.346, 5.989, 5.36], [6.513, 0.741, 8.278], [1.21, 9.049, 7.942], [5.143, 7.518, 5.97], [9.977, 2.309, 6.277], [8.835, 8.637, 10.724], [0.02, 2.173, 12.328], [5.886, 6.838, 14.904], [9.336, 6.486, 5.992], [7.905, 10.429, 8.297], [8.164, 0.93, 15.477], [2.366, 6.455, 7.187], [0.948, 1.643, 5.942], [8.526, 0.104, 12.922], [6.135, 0.94, 9.818], [7.331, 5.355, 7.057], [2.528, 8.949, 11.794], [8.602, 1.874, 5.468], [3.827, 3.351, 9.513], [1.222, 7.476, 7.732], [6.362, 3.542, 5.408], [3.753, 7.246, 6.833], [2.174, 0.802, 6.622], [5.488, 6.768, 11.152], [5.979, 4.816, 6.338], [10.334, 9.829, 8.217], [5.356, 10.391, 7.507], [4.13, 4.898, 8.935], [1.809, 9.721, 6.594], [6.681, 7.449, 10.279], [10.032, 3.029, 13.586], [3.577, 0.885, 5.802], [9.336, 1.059, 10.179], [5.694, 5.784, 12.422], [6.545, 5.746, 13.859], [8.545, 7.534, 8.188], [7.656, 5.55, 21.992], [8.372, 4.06, 18.4], [2.405, 6.67, 22.289], [2.336, 6.762, 20.117], [0.388, 4.68, 18.902], [9.407, 1.418, 22.29], [2.279, 1.616, 20.183], [7.654, 8.077, 21.8], [9.219, 5.348, 16.175], [4.155, 4.086, 23.389], [4.146, 2.829, 21.806], [5.905, 8.042, 23.752], [2.404, 1.421, 22.29], [0.29, 2.543, 14.938], [5.907, 6.668, 22.284], [4.154, 9.335, 23.386], [2.408, 5.236, 23.818], [5.344, 9.509, 16.292], [3.604, 7.119, 17.836], [0.652, 8.076, 21.802], [7.584, 8.231, 19.557], [2.362, 0.442, 18.499], [4.349, 2.792, 19.716], [5.908, 5.234, 23.812], [0.653, 2.827, 21.807], [7.535, 9.399, 17.694], [5.986, 0.333, 17.783], [5.906, 1.419, 22.288], [9.406, 2.791, 23.76], [2.402, 8.043, 23.758], [5.905, 10.483, 23.815], [2.406, 10.485, 23.816], [4.154, 0.304, 21.996], [7.654, 2.826, 21.804], [4.203, 1.204, 18.452], [9.296, 5.777, 18.157], [7.559, 2.726, 19.66], [0.712, 2.919, 19.696], [4.19, 7.952, 19.662], [5.904, 6.962, 20.202], [2.759, 0.672, 16.342], [0.655, 9.332, 23.387], [7.656, 9.331, 23.385], [9.406, 10.481, 23.817], [7.612, 1.516, 18.071], [5.977, 1.522, 20.248], [7.51, 6.918, 17.939], [1.928, 2.559, 16.031], [9.428, 9.271, 19.422], [7.656, 0.302, 21.998], [2.203, 5.644, 18.308], [6.772, 8.006, 16.33], [9.404, 8.04, 23.755], [0.652, 8.295, 19.554], [2.789, 4.006, 19.312], [7.657, 4.085, 23.385], [5.846, 3.78, 19.033], [9.404, 5.234, 23.814], [8.497, 8.178, 15.419], [0.656, 4.083, 23.391], [1.101, 9.51, 17.8], [5.904, 2.794, 23.756], [0.604, 9.319, 14.962], [0.656, 0.3, 21.997], [0.657, 5.549, 21.998], [2.404, 2.793, 23.762], [9.407, 6.668, 22.285], [4.147, 8.079, 21.802], [9.483, 1.995, 20.14], [4.154, 5.552, 21.997], [5.642, 1.78, 16.311], [2.331, 4.519, 16.503], [2.61, 8.81, 15.865], [3.701, 5.068, 14.478], [4.923, 8.163, 11.871], [9.578, 10.091, 16.775], [0.367, 6.964, 13.064], [2.581, 9.338, 19.747], [8.429, 2.718, 13.766], [1.016, 1.937, 17.898], [5.62, 9.315, 19.246], [0.596, 6.979, 17.941], [9.28, 6.821, 20.038], [3.231, 7.44, 13.942], [4.605, 1.05, 14.823], [3.357, 2.668, 14.655], [7.44, 3.245, 16.29], [9.496, 6.52, 14.625], [10.48, 9.301, 12.69], [6.849, 10.071, 11.342], [8.039, 6.079, 13.484], [2.332, 5.056, 12.758]]}, "structure_after_r2SCAN": {"cell_angstrom": [10.5, 10.5, 29.0], "elements": "O O O O Si O O Si Si Si O O Si O O O O Si Si O O O O O Si Si O Si O O O O O Si Si Si O Si Si Si Si O O O O O O Si O O O O O O O O O O Si Si Si O O Si O O Si O O O Si O O O Hf O O Hf O O O Hf O O Hf O Hf Hf O O O O Hf Hf Hf O O O Hf Hf O O O O O O O Hf Hf Hf Hf O O Hf Hf O O O O Hf O O Hf Hf O Hf O Hf O O O Hf O O O O O O Hf O O O O O Pr Pr O Pr O O O O O O O O Sc O Pr Sc Pr Pr O O", "tags": "01001011111001110110111010011010100000000111001001101010000100000110111021211212122221222112111221122222221111111222111112112112121212122222121111111111111111111111", "positions_angstrom": [[6.782, 2.084, 7.421], [0.745, 5.599, 10.63], [2.41, 1.189, 8.219], [6.141, 0.869, 5.182], [3.699, 8.626, 12.793], [6.708, 7.78, 6.45], [10.359, 4.681, 13.101], [10.551, 2.124, 10.661], [10.048, 4.986, 9.705], [0.968, 5.611, 12.241], [3.432, 0.846, 10.469], [4.824, 8.987, 5.302], [7.979, 6.825, 6.868], [6.368, 1.06, 13.314], [4.649, 5.988, 9.992], [3.987, 9.925, 13.678], [10.348, 5.186, 8.103], [2.345, 10.134, 10.511], [8.34, 7.403, 9.804], [9.706, 1.882, 7.824], [0.941, 0.285, 10.886], [6.335, 4.554, 14.452], [8.751, 5.886, 10.121], [5.014, 4.557, 7.618], [7.926, 1.222, 13.733], [10.426, 5.354, 6.488], [1.465, 5.712, 6.036], [2.882, 2.09, 9.526], [2.25, 9.217, 9.192], [2.702, 5.34, 8.314], [1.465, 2.641, 10.034], [10.083, 3.88, 5.931], [9.707, 3.506, 10.231], [9.359, 0.531, 8.658], [7.016, 2.098, 5.808], [4.957, 0.007, 5.91], [5.346, 5.989, 5.36], [6.513, 0.741, 8.278], [1.21, 9.049, 7.942], [5.143, 7.518, 5.97], [9.977, 2.309, 6.277], [8.919, 8.605, 10.704], [0.176, 2.159, 12.287], [5.994, 7.036, 14.708], [9.336, 6.486, 5.992], [7.905, 10.429, 8.297], [8.306, 1.047, 15.279], [2.366, 6.455, 7.187], [0.948, 1.643, 5.942], [8.642, 0.139, 12.78], [6.134, 0.94, 9.809], [7.331, 5.355, 7.057], [2.514, 9.04, 11.736], [8.602, 1.874, 5.468], [3.883, 3.367, 9.521], [1.222, 7.476, 7.732], [6.362, 3.542, 5.408], [3.753, 7.246, 6.833], [2.174, 0.802, 6.622], [5.51, 6.836, 11.052], [5.979, 4.816, 6.338], [10.334, 9.829, 8.217], [5.356, 10.391, 7.507], [4.13, 4.898, 8.935], [1.809, 9.721, 6.594], [6.726, 7.518, 10.229], [10.115, 3.121, 13.428], [3.577, 0.885, 5.802], [9.332, 1.071, 10.17], [5.739, 5.87, 12.327], [6.696, 5.938, 13.706], [8.545, 7.534, 8.188], [7.86, 5.682, 21.68], [8.584, 4.218, 18.13], [2.608, 6.801, 21.977], [2.526, 6.885, 19.804], [0.591, 4.825, 18.585], [9.61, 1.55, 21.978], [2.468, 1.76, 19.892], [7.857, 8.208, 21.488], [9.352, 5.492, 15.89], [4.358, 4.218, 23.077], [4.35, 2.961, 21.494], [6.108, 8.174, 23.44], [2.607, 1.552, 21.978], [0.335, 2.714, 14.83], [6.11, 6.8, 21.972], [4.357, 9.467, 23.075], [2.61, 5.367, 23.507], [5.491, 9.743, 16.06], [3.765, 7.286, 17.505], [0.855, 8.208, 21.491], [7.761, 8.375, 19.274], [2.552, 0.584, 18.223], [4.55, 2.955, 19.412], [6.111, 5.366, 23.5], [0.856, 2.958, 21.496], [7.684, 9.571, 17.472], [6.191, 0.552, 17.557], [6.109, 1.55, 21.977], [9.609, 2.922, 23.448], [2.606, 8.174, 23.446], [6.108, 10.614, 23.503], [2.609, 10.616, 23.504], [4.358, 0.435, 21.685], [7.858, 2.958, 21.493], [4.37, 1.387, 18.155], [9.481, 5.928, 17.866], [7.77, 2.882, 19.369], [0.905, 3.066, 19.395], [4.38, 8.083, 19.359], [6.095, 7.089, 19.896], [2.916, 0.775, 16.083], [0.858, 9.463, 23.076], [7.859, 9.462, 23.074], [9.609, 10.613, 23.505], [7.859, 1.677, 17.8], [6.184, 1.645, 19.914], [7.706, 7.083, 17.662], [2.075, 2.681, 15.758], [9.625, 9.389, 19.124], [7.859, 0.433, 21.686], [2.385, 5.776, 17.996], [6.883, 8.207, 16.113], [9.607, 8.171, 23.443], [0.853, 8.421, 19.249], [2.985, 4.152, 19.013], [7.86, 4.216, 23.073], [6.057, 3.94, 18.767], [9.607, 5.365, 23.502], [8.585, 8.372, 15.189], [0.859, 4.215, 23.08], [1.274, 9.657, 17.552], [6.107, 2.926, 23.445], [0.665, 9.306, 14.746], [0.859, 0.432, 21.685], [0.86, 5.68, 21.687], [2.607, 2.925, 23.45], [9.61, 6.799, 21.974], [4.35, 8.21, 21.491], [9.688, 2.135, 19.848], [4.357, 5.684, 21.686], [5.832, 1.958, 16.072], [2.536, 4.634, 16.211], [2.723, 8.895, 15.676], [3.898, 5.107, 14.24], [4.923, 8.238, 11.724], [9.731, 10.172, 16.517], [0.5, 7.042, 12.88], [2.791, 9.469, 19.457], [8.506, 2.802, 13.553], [1.198, 2.071, 17.62], [5.78, 9.451, 18.973], [0.79, 7.119, 17.603], [9.491, 6.95, 19.74], [3.287, 7.463, 13.811], [4.745, 1.095, 14.682], [3.503, 2.745, 14.405], [7.715, 3.368, 16.026], [9.625, 6.736, 14.416], [10.541, 9.341, 12.476], [6.912, 10.042, 11.304], [8.137, 6.375, 13.239], [2.418, 5.077, 12.587]]}, "notes_on_the_results": {"known_limit": "Where our DFT code holds a lanthanide's 4f shell in the core, it uses pslibrary's PAW files with an added f projector. That projector was set by agreement with VASP, so a repeat in VASP isn't wholly independent. "}, "run_times": ["melt and quench of 2 cells with the learned potential PET-MAD, 64 runs (164 atoms): 2,229 to 6,141 s each on 4 vCPUs (AMD EPYC, Intel Xeon).", "r²SCAN relaxation in our DFT code, 128 runs (164 atoms): 141 to 1,591 s each on 16 vCPUs (AMD EPYC, Intel Xeon).", "HSE06 single point in our DFT code, 4 runs (164 atoms): 401 to 1,098 s each on 16 vCPUs (AMD EPYC, Intel Xeon)."]}